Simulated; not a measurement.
{"formula": "Ga2SbAs", "space_group": "P-4m2", "property": "core-level binding energy in X-ray photoemission", "of": {"line": "Ga 2p3/2"}, "method": {"name": "HSE06 without the valence electrons' spin–orbit coupling, with a core electron taken out of one atom in a supercell of 32 atoms, and the valence electrons relaxed (ΔSCF)", "program": "dft", "known_error": "In our tests without moments, this calculation in HSE06 put 15 measured lines of elements past Ti too low by 0.4 to 2.8 eV, so only differences between one element's crystals should be set against measurements."}, "notes": ["The hole leaves the supercell charged. The DFT code adds 0.16 eV for its periodic images, with the electrons' permittivity of 14.2 to 14.4 that it gives in r²SCAN.", "Counted from the valence band's top, an energy tells as much of that top as of the atom's charge, and a spectrum that is counted from the Fermi level would lie higher.", "If the valence band's top is mainly of the p states of Sb, spin–orbit coupling would raise it, and the energy with it, by tenths of an eV.", "The energies are the calculation's own, with no measured line to set their scale. In the supercell, the DFT code's search for a lower state of the electrons was off. Satellites, vibrations and surfaces are left out.", "The remaining notes are on the crystal's structure and ground state.", "The ground state's two gaps alone don't show whether spin–orbit coupling has inverted the bands.", "With spin–orbit coupling a gap in r²SCAN+rVV10 is usually too narrow, unless the bands are inverted, so it needn't be nearer the real one than the gap without."], "caution": "The crystal's structure or ground state is in some doubt; see the notes after the results.", "structure": {"cell": {"a": 4.157, "c": 5.88}, "sites": [["Ga", "2g", 0, 0.5, 0.2672], ["Sb", "1a", 0, 0, 0], ["As", "1c", 0.5, 0.5, 0.5]], "relaxed_in": "r²SCAN+rVV10", "starting_structure": "an ordered model of a disordered alloy, made by putting other elements into a structure from the Materials Project or the Crystallography Open Database and relaxing it with the learned potential PET-OMat"}, "values": {"binding_energy_from_the_valence_band_top_eV": 1113.94, "counted_from": "the valence band's top"}, "ground_state": {"method": "r²SCAN+rVV10", "program": "dft", "energy_above_hull_meV_per_atom": 35, "magnetic_order": "none"}, "notes_on_the_results": {"notes": ["The same calculation in plain r²SCAN gives 1119.53 eV. Part of that difference is the core's own, and alike in all of the element's crystals.", "The remaining notes are on the crystal's structure and ground state.", "In r²SCAN+rVV10, a gap as narrow as this crystal's is often half the real one, or less."]}, "run_times": {"this_property": ["HSE06 single point (4 atoms, 64 k-points): 10 s on 16 vCPUs (AMD EPYC).", "r²SCAN DFPT permittivity and Born charges with their ground state (4 atoms, 294 k-points, 2,816-point k-mesh for the density and further k-points of its own for the field's response): 2.5 min on 4 vCPUs (AMD EPYC).", "pydefect, image-charge correction: 2 s on 4 vCPUs (AMD EPYC).", "HSE06 ΔSCF core-level binding energy from a ground state and a spin-polarised core-hole run (32 atoms, 2×2×2 k-mesh): 12 min on 32 vCPUs (Intel Xeon).", "r²SCAN+rVV10 single point (4 atoms, 64 k-points): 4 s on 4 vCPUs (AMD EPYC).", "r²SCAN single point (4 atoms, 64 k-points): 5 s on 4 vCPUs (AMD EPYC).", "r²SCAN ΔSCF core-level binding energy from a ground state and a spin-polarised core-hole run (32 atoms, 2×2×2 k-mesh): 33 s on 16 vCPUs (AMD EPYC).", "Together these used 6.5 vCPU-hours."]}}